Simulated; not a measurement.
{"material": "amorphous Sn₇₈Al₂₂ oxide", "family": "amorphous oxide semiconductors", "design": {"base": "Sn", "second": "Al", "second_percent": 22, "third": null, "third_percent": 0, "fourth": null, "fourth_percent": 0}, "nominal_atomic_percent": {"Al": 7.61, "O": 65.4, "Sn": 26.99}, "method": "The learned potential PET-MAD-S 1.6 cooled 6 melts of about 103 atoms (starting temperature 3200 to 3600 K) at 70 to 78 K/ps, with its pressure corrected to DFT's, to 45% of their starting temperature, and then to 300 K in a few ps. r²SCAN+rVV10 then relaxed each glass's atoms and volume at 0 K. Springs kept the hot anions from pairing. So fast a quench leaves more disorder than a real glass has, and the composition may really crystallise or unmix. VASP then calculated the cells in r²SCAN+rVV10 at one k-point, without spin. A cell counts as relaxed if no force is over 0.15 eV/Å. A learned potential proposes how the ions follow a strain or a field, and directions in which it slides are pinned. That can leave one cell's modulus a fifth too high. The moduli are Voigt's averages, an upper bound. Neighbours are counted within 1.32 times the cation's usual distance to its three nearest anions, and their means are over the cations. The mean bond length averages each kind of bond's median. The formation energy is from the elements' crystals and molecules, whose runs had their own cutoff and k-meshes, with no correction. The electrons' responses are plain r²SCAN's. The spectrum is of independent electrons on a finer mesh, with the empty bands raised by HSE06's shift. Tauc's line is fitted where α is 30,000 to 200,000 per cm, and no gap is given where it ends well below the cells' lowest transitions. The index is at 633 nm, from ε∞ in a finite field, with that spectrum's dispersion.", "check_against_measurements": {"summary": "Against measurements on dense films and bulk glasses of oxides and oxynitrides, this method's mean error, and its root-mean-square error in a change, were: density 1% low and 5% (45 cases); Young's modulus 18% low and 21% (29 cases); index 1% high and 3% (34 cases); dielectric constant κ 3% low and 37% (76 cases); Tauc gap 13% low and 23% (31 cases, and 1 with no value). Over amorphous materials of all sorts, they were 1% high and 2% for 50 bond lengths, and 1% high and 13% for 53 coordination numbers. No formation energy or thermal conductivity was compared.", "properties": {"density": {"bar": "met", "least_change_taken_as_resolved": "12%"}, "Young's modulus": {"bar": "missed, with an error in a change of 21% (23% among films), against a bar of 11% and 64% for predicting no change", "least_change_taken_as_resolved": "26%"}, "refractive index": {"bar": "missed, with an error in a change of 4.1% among films, against a bar of 3.5% and 19% for predicting no change", "least_change_taken_as_resolved": "7%"}, "dielectric constant κ": {"bar": "missed, with an error in a change of 37% (45% among films), against a bar of 15% and 90% for predicting no change", "least_change_taken_as_resolved": "57%"}, "mean bond length": {"bar": "missed, with an error in a change of 2.7% among films, against a bar of 2% and 22% for predicting no change", "least_change_taken_as_resolved": "4%"}, "mean coordination number": {"bar": "missed, with an error in a change of 13% (15% among films), against a bar of 10% and 69% for predicting no change", "least_change_taken_as_resolved": "17%"}}}, "density_g_per_cm3": {"mean": 5.982, "standard_error": 0.035, "cells": 6}, "youngs_modulus_gpa": {"mean": 126.73, "standard_error": 5.713, "cells": 6}, "static_dielectric_constant": {"mean": 14.875, "standard_error": 1.018, "cells": 4}, "tauc_gap_ev": {"mean": 2.475, "standard_error": 0.065, "cells": 4}, "mean_coordination": {"mean": 5.626, "standard_error": 0.061, "cells": 6}, "mean_bond_length_angstrom": {"mean": 2.021, "standard_error": 0.002, "cells": 6}, "formation_energy_ev_per_atom": {"mean": -2.011, "standard_error": 0.006, "cells": 6}, "reuss_lower_bound_on_youngs_modulus_gpa": 112.947, "neighbours": {"Al": {"O": {"number": 4.854, "median_distance_angstrom": 1.837}}, "O": {"Al": {"number": 0.577, "median_distance_angstrom": 1.837}, "Sn": {"number": 2.403, "median_distance_angstrom": 2.065}}, "Sn": {"O": {"number": 5.849, "median_distance_angstrom": 2.065}}}, "spectrum": {"note": "Near and below the gap it includes the defect states that so fast a quench leaves.", "photon_energy_ev": [1.5, 2.0, 2.5, 3.0, 3.5, 4.0, 4.5, 5.0, 5.5], "epsilon_2": [0.0, 0.0, 0.012, 0.12, 0.402, 0.658, 1.035, 1.19, 1.421]}, "run_times": ["melt and quench on the learned potential PET-MAD-S 1.6, 6 runs (101 to 104 atoms): 5,962 to 11,098 s each on 4 vCPUs (AMD EPYC).", "r²SCAN+rVV10 relaxation in VASP, 6 runs (101 to 104 atoms): 336 to 3,031 s each on 16 vCPUs (AMD EPYC, Intel Xeon).", "r²SCAN response to a field in VASP, 4 runs (101 to 104 atoms): 1,099 to 1,752 s each on 16 vCPUs (AMD EPYC, Intel Xeon).", "r²SCAN+rVV10 force constants in VASP, 4 runs (101 to 104 atoms): 688 to 1,071 s each on 16 vCPUs (AMD EPYC, Intel Xeon).", "r²SCAN+rVV10 elastic constants in VASP, 6 runs (101 to 104 atoms): 899 to 1,753 s each on 16 vCPUs (AMD EPYC, Intel Xeon).", "HSE06 levels in VASP, 4 runs (101 to 104 atoms): 199 to 370 s each on 16 vCPUs (AMD EPYC, Intel Xeon).", "r²SCAN optical spectrum in VASP, 4 runs (101 to 104 atoms): 1,218 to 3,673 s each on 16 vCPUs (AMD EPYC, Intel Xeon).", "r²SCAN response to a field in VASP (again, by damped steps, as the Born charges had missed their sum rule) (104 atoms): 4,516 s on 16 vCPUs (AMD EPYC)."]}